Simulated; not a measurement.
{"formula": "LiScS2", "space_group": "R-3m", "property": "electric field gradients and quadrupole couplings", "method": {"name": "r²SCAN", "program": "dft", "known_error": "In our tests on 74 crystals, 83 quadrupole couplings of various elements lay typically 10% from the measured ones, and within 25% four times in five, though small ones can be far off."}, "notes": ["The gradients are for atoms at rest. Vzz is the tensor's principal value of largest size. A coupling is the size of eQVzz/h, for the isotope's tabulated quadrupole moment Q (Stone, IAEA, INDC(NDS)-0833, 2021).", "The remaining notes are on the crystal's structure and ground state.", "The gap in r²SCAN is typically 20 to 30% too narrow, by our tests."], "structure": {"cell": {"a": 3.691, "c": 18.228}, "sites": [["Li", "3a", 0, 0, 0], ["Sc", "3b", 0, 0, 0.5], ["S", "6c", 0, 0, 0.2466]], "relaxed_in": "r²SCAN", "starting_structure": "a calculated one from the Materials Project"}, "values": {"sites": {"Li": {"Vzz_1e21_V_per_m2": 0.008, "asymmetry": 0.0, "isotope": "7Li", "quadrupole_coupling_size_MHz": 0.0081, "highest_NQR_line_MHz": 0.0041}, "Sc": {"Vzz_1e21_V_per_m2": 0.047, "asymmetry": 0.0, "Vzz_axis": "along c", "isotope": "45Sc", "quadrupole_coupling_size_MHz": 0.25, "highest_NQR_line_MHz": 0.054}, "S": {"Vzz_1e21_V_per_m2": -0.27, "asymmetry": 0.0, "isotope": "33S", "quadrupole_coupling_size_MHz": 0.456, "highest_NQR_line_MHz": 0.228}}}, "ground_state": {"method": "r²SCAN", "program": "dft", "energy_above_hull_meV_per_atom": 0, "magnetic_order": "none"}, "run_times": {"this_property": ["r²SCAN single point with electric field gradients (4 atoms, 500 k-points): 4 s on 4 vCPUs (AMD EPYC)."]}}